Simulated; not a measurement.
{"formula": "MgSiO3", "space_group": "R-3", "property": "surface energy and band edges", "of": {"face": "(0 1 -1 2)", "termination": "O, with O at 0.26 Å and Mg at 0.43 Å beneath it as cut"}, "method": {"name": "r²SCAN on a slab, with HSE06 for the band edges that are marked so", "program": "dft", "known_error": "In our tests on ten faces, ionisation energies were on average 0.4 eV off in HSE06 and 0.8 in r²SCAN, and up to 1.1 and 1.7 too low (MgO), and seven faces' affinities 0.3 and 0.4 eV off on average, and up to 0.9 and 1.2; the surface energy is untested."}, "notes": ["The band edges are the crystal's own, and leave out the face's states in the gap.", "The cut breaks 8.0 Mg–O (1.99 Å) and 8.0 Si–O (1.76 Å) bonds per nm², for the two new faces together.", "The slab is bare and stoichiometric. A learned potential (PET-OMat) chose its cut and starting positions, from which r²SCAN relaxed it, with its middle held. A reconstruction may have been missed.", "The remaining notes are on the crystal's structure and ground state.", "The gap in r²SCAN is typically 20 to 30% too narrow, by our tests."], "caution": "Some of these results are doubtful; see the notes after them.", "structure": {"cell": {"a": 4.731, "c": 13.562}, "sites": [["Mg", "6c", 0, 0, 0.1404], ["Si", "6c", 0, 0, 0.3422], ["O", "18f", 0.0113, 0.3807, 0.9264]], "relaxed_in": "r²SCAN", "starting_structure": "a calculated one from the Materials Project", "slab": {"atoms": 50, "thickness_A": 17.5, "surface_cell": {"a": 4.73, "b": 5.28, "gamma": 90.0}}}, "values": {"surface_energy_J_per_m2": 1.46, "ionisation_energy_eV": 7.17, "electron_affinity_eV": 0.07, "ionisation_energy_hse06_eV": 7.94, "electron_affinity_hse06_eV": -0.2, "gap_at_face_eV": 5.06, "filled_surface_states_above_valence_top_eV": 0.72, "empty_surface_states_below_conduction_bottom_eV": 1.32, "tensile_surface_stress_averaged_over_directions_N_per_m": 1.5, "outer_atoms_move_out_from_slab_middle_A": {"O": -0.02}}, "ground_state": {"method": "r²SCAN", "program": "dft", "energy_above_hull_meV_per_atom": 109, "magnetic_order": "none"}, "notes_on_the_results": {"notes": ["The lowest of the face's empty states lies only 1.39 eV under the vacuum level, and so may reach well outside the face.", "The face's states suggest that broken Si–O bonds are left dangling, and a face that rebonds can have a far lower energy and other band edges.", "The gap is wider than any in our tests, so the band edges may be off by more than in those.", "The remaining notes are on the crystal's structure and ground state.", "The crystal lies 109 meV per atom above another structure of this formula, a measured one (COD 1548551) in space group P2_1/c."]}, "run_times": {"this_property": ["The learned potential PET-OMat, first guess at the structure, which DFT may not use (10 atoms): 8 s on 4 vCPUs (AMD EPYC).", "The learned potential PET-OMat, screening and relaxations of candidate slabs, 3 runs (at most 128 atoms): from 47 s (1 face) to 8.6 min (13 faces) on 16 vCPUs, summing to 10 min.", "r²SCAN relaxation in a fixed cell, 6 runs (16 k-points, cell with vacuum): from 8 s (30 atoms, 4 steps) to 26 s (50 atoms, 8 steps) on 16 vCPUs (AMD EPYC), summing to 89 s.", "r²SCAN single point, 5 runs (cell with vacuum): from 8 s (30 atoms, 20 k-points) to 17 s (50 atoms, 20 k-points) on 16 vCPUs (AMD EPYC), summing to 60 s.", "r²SCAN single point, 7 runs: from 6 s (10 atoms, 140 k-points) to 17 s (30 atoms, 25 k-points, cell with vacuum) on 4 vCPUs (AMD EPYC), summing to 71 s.", "r²SCAN single point with band energies, 3 runs (50 atoms, cell with vacuum): from 11 s (25 k-points, bands at 14 k-points) to 32 s (20 k-points, bands at 38 k-points) on 16 vCPUs (AMD EPYC), summing to 73 s.", "r²SCAN single point with band energies, 2 runs (10 atoms, bands at 1 k-point): 4 s (4×4×4 k-mesh) and 4 s (98 k-points) on 4 vCPUs (AMD EPYC).", "HSE06 single point with band energies (10 atoms, 4×4×4 k-mesh, bands at 1 k-point): 7 s on 16 vCPUs (AMD EPYC).", "HSE06 single point, 3 runs (30 atoms, 9 k-points, cell with vacuum): 20 to 23 s each on 16 vCPUs (AMD EPYC), summing to 65 s.", "Together these used 4.1 vCPU-hours.", "These runs were for 3 cuts of its faces together."]}}